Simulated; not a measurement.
{"formula": "Ca6In5", "space_group": "Immm", "property": "orbital make-up of the electronic states", "method": {"name": "r²SCAN, with Löwdin's projections of the states", "program": "our DFT code", "known_error": "In our tests on 61 crystals, our DFT code and VASP agreed within 0.05 eV on a centre and 1 point on a share nine times in ten, but another choice of orbitals often changes a share by 10 to 60% of itself, and typically moves a centre by 0.1 eV, or by 0.3 for an early metal's d and 0.7 for a metal's p."}, "notes": ["Our DFT code projects the states on free atoms' orbitals, made orthogonal by Löwdin's method, and our own script averages over energy, so counts and shares are approximate.", "A shell's centre is the mean energy of the middle 80% of its filled states, over all its element's atoms, and its marks are the means around their 10% and 90% points. Its count includes its share of the bonds, so a formally empty shell has one too.", "Energies are from the Fermi level, and states are counted down to −17 eV. A shell may have gaps between its marks, so its centre is a mean and needn't be a level. Weight in a distant band can pull a mark far out, and the centre too.", "Densities of states are of both spins, and are converged to about 5%, except beside narrow peaks and in dips. Those at the Fermi level are averaged over about 0.1 eV, so beside a steep edge they take in its tail.", "The rest of the states lies in shells that aren't named, such as most elements' outer s, or in no orbital, as between the atoms. Most metals' empty p shells aren't projected on, so their neighbours' counts and shares take in part of that weight.", "The empty d shell of Ca is projected on for the shares, and not for the counts.", "The d shell of Ca is wide enough to take in part of the neighbours' states, so its weight at the Fermi level can be too high.", "These states are calculated without spin–orbit coupling, which would split In 5p."], "values": {"filled_shells": {"In 5s": {"electrons_per_atom": 1.6, "centre_eV": -5.2, "lower_mark_eV": -6.6, "upper_mark_eV": -2.4}, "In 5p": {"electrons_per_atom": 2.9, "centre_eV": -1.36, "lower_mark_eV": -3.9, "upper_mark_eV": -0.3}}, "states_at_the_fermi_level_per_eV_per_atom": 0.52, "mean_states_per_eV_per_atom_in_ranges_from_the_fermi_level": {"−1.5 to 0 eV": 0.67, "−0.3 to 0 eV": 0.66, "0 to 0.3 eV": 0.42, "0 to 1.5 eV": 0.49}, "shares_at_the_fermi_level_percent": {"In 5p": 55, "Ca 3d": 35, "In 5s": 4, "the rest": 6}, "states_at_the_fermi_level_per_eV_per_atom_of_its_element": {"Ca 3d": 0.34, "In 5s": 0.046, "In 5p": 0.63}}, "structure": {"cell": {"a": 5.349, "b": 7.775, "c": 16.131}, "sites": [["Ca", "4g", 0, 0.2535, 0], ["Ca", "8l", 0, 0.2469, 0.3379], ["In", "2b", 0, 0.5, 0.5], ["In", "4i", 0, 0, 0.1712], ["In", "4j", 0.5, 0, 0.3282]], "relaxed_in": "r²SCAN", "starting_structure": "a calculated one from the Alexandria database"}, "ground_state": {"method": "r²SCAN", "program": "our DFT code", "energy_above_hull_meV_per_atom": 37, "magnetic_order": "none"}, "notes_on_the_results": {"notes": ["Within 1.5 eV of the Fermi level the density of states, per eV and atom and averaged over about 0.1 eV, is highest (0.82) at −0.75 eV. It stays above half of that from −2.12 to +0.18 eV, which reaches beyond those 1.5 eV. Within 1.5 eV of the Fermi level it is lowest (0.37) at +0.35 eV."]}, "run_times": {"this_property": ["Our DFT code, r²SCAN single point with density of states, 2 runs (11 atoms, 7×7×7 k-mesh, 13×13×13 k-mesh for the density of states): 55 to 62 s each on 16 vCPUs (AMD EPYC).", "Of these, the runs added for the analysis of the shells (methods run: r²SCAN) used 15 vCPU-minutes.", "Of these, the runs added for the analysis of the Fermi level (methods run: r²SCAN) used 17 vCPU-minutes.", "A calculation may also rest on runs that weren't added for it."]}}